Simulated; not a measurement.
{"material": "amorphous In₈₃Sn₁₀Si₇ oxide", "family": "amorphous oxide semiconductors", "design": {"base": "In", "second": "Si", "second_percent": 7, "third": "Sn", "third_percent": 10, "fourth": null, "fourth_percent": 0}, "nominal_atomic_percent": {"In": 32.11, "O": 61.32, "Si": 2.71, "Sn": 3.87}, "method": "One cell of this glass, which learned potentials quenched from the melt and DFT then relaxed. One cell's values scatter about the glass's. Springs kept the hot anions from pairing. So fast a quench leaves more disorder than a real glass has, and the composition may really crystallise or unmix. VASP then calculated the cells in r²SCAN+rVV10 at one k-point, without spin. A cell counts as relaxed if no force is over 0.15 eV/Å. A learned potential proposes how the ions follow a strain or a field, and directions in which it slides are pinned. That can leave one cell's modulus a fifth too high. The moduli are Voigt's averages, an upper bound. Neighbours are counted within 1.32 times the cation's usual distance to its three nearest anions, and their means are over the cations. The mean bond length averages each kind of bond's median. The formation energy is from the elements' crystals and molecules, whose runs had their own cutoff and k-meshes, with no correction. The electrons' responses are plain r²SCAN's. ε∞ is from our DFT code, by perturbation theory on a 3×3×3 mesh, with the cells as VASP had relaxed them. The ions' part of κ is VASP's, with Born charges from a finite field at one k-point. The spectrum is VASP's, of independent electrons on a 3×3×3 mesh, with the empty bands raised by HSE06's shift. Tauc's line is fitted where α is 30,000 to 200,000 per cm, and no gap is given where it ends well below the cells' lowest transitions. The index is at 633 nm, from our DFT code's ε∞, with that spectrum's dispersion.", "check_against_measurements": {"summary": "Against measurements on dense films and bulk glasses of oxides and oxynitrides, this method's mean error, and its root-mean-square error in a change, were: density 1% low and 5% (45 cases); Young's modulus 18% low and 21% (29 cases); index 1% high and 3% (34 cases); dielectric constant κ 3% low and 37% (76 cases); Tauc gap 13% low and 23% (31 cases, and 1 with no value). Over amorphous materials of all sorts, they were 1% high and 2% for 50 bond lengths, and 1% high and 13% for 53 coordination numbers. No formation energy or thermal conductivity was compared. Those cases had ε∞ from VASP's finite field at one k-point, so the index and κ with our DFT code's ε∞ haven't been compared with measurements.", "properties": {"density": {"bar": "met", "least_change_taken_as_resolved": "12%"}, "Young's modulus": {"bar": "missed, with an error in a change of 21% (23% among films), against a bar of 11% and 64% for predicting no change", "least_change_taken_as_resolved": "26%"}, "refractive index": {"bar": "missed, with an error in a change of 4.1% among films, against a bar of 3.5% and 19% for predicting no change", "least_change_taken_as_resolved": "7%"}, "dielectric constant κ": {"bar": "missed, with an error in a change of 37% (45% among films), against a bar of 15% and 90% for predicting no change", "least_change_taken_as_resolved": "57%"}, "mean bond length": {"bar": "missed, with an error in a change of 2.7% among films, against a bar of 2% and 22% for predicting no change", "least_change_taken_as_resolved": "4%"}, "mean coordination number": {"bar": "missed, with an error in a change of 13% (15% among films), against a bar of 10% and 69% for predicting no change", "least_change_taken_as_resolved": "17%"}}}, "atoms_in_the_cell": {"In": 32, "O": 62, "Si": 3, "Sn": 4}, "density_g_per_cm3": 6.398, "youngs_modulus_gpa": 87.54, "mean_coordination": 5.333, "mean_bond_length_angstrom": 2.103, "formation_energy_ev_per_atom": -1.865, "static_dielectric_constant": 16.013, "refractive_index": 2.121, "bulk_modulus_gpa": 103.51, "shear_modulus_gpa": 32.206, "electronic_dielectric_constant": 4.235, "hse06_gap_between_levels_at_gamma_ev": 2.227, "failures": [], "structure_from_the_learned_potential": {"cubic_cell_side_angstrom": 11.088, "positions_angstrom": {"In": [[2.165, 11.003, 7.154], [3.642, 4.334, 4.211], [7.643, 10.343, 2.104], [3.856, 8.094, 5.471], [2.921, 5.383, 7.495], [10.94, 9.316, 1.745], [0.432, 6.056, 4.731], [8.847, 8.174, 4.978], [3.671, 0.735, 10.085], [9.649, 6.22, 2.083], [2.569, 7.238, 2.549], [2.981, 0.991, 4.302], [0.845, 9.406, 4.571], [10.267, 1.293, 3.805], [6.379, 7.724, 7.797], [1.049, 3.084, 6.063], [5.685, 10.975, 6.853], [3.402, 8.542, 9.197], [1.044, 6.511, 10.469], [5.972, 9.659, 10.539], [9.008, 6.224, 7.676], [9.933, 4.213, 9.859], [1.332, 3.642, 2.053], [8.497, 2.852, 1.647], [3.848, 9.838, 1.903], [8.491, 2.585, 6.853], [9.146, 10.277, 7.423], [6.959, 5.354, 0.025], [8.869, 7.966, 10.554], [3.88, 5.263, 0.364], [10.848, 1.236, 0.003], [7.391, 1.178, 9.66]], "O": [[10.288, 2.361, 5.674], [0.564, 10.724, 8.328], [2.753, 7.112, 0.473], [7.932, 7.093, 1.321], [1.897, 7.524, 4.594], [9.91, 6.514, 5.844], [0.832, 4.438, 0.137], [5.827, 9.196, 1.53], [4.934, 0.881, 5.193], [4.925, 5.752, 5.026], [8.252, 8.389, 7.047], [3.291, 7.402, 7.391], [2.071, 2.893, 3.897], [9.652, 10.747, 2.476], [10.423, 6.173, 9.313], [5.316, 7.934, 9.545], [5.489, 6.138, 1.348], [7.006, 6.077, 6.662], [0.191, 10.282, 10.956], [7.433, 8.859, 3.621], [1.356, 8.408, 9.422], [10.43, 7.89, 3.425], [6.94, 3.77, 5.433], [8.962, 4.684, 0.59], [5.586, 0.88, 10.981], [11.0, 2.547, 9.498], [4.375, 8.094, 3.357], [3.716, 0.732, 2.318], [9.896, 9.057, 9.072], [3.822, 10.593, 8.305], [5.526, 8.944, 6.33], [0.965, 0.299, 3.988], [1.838, 9.215, 2.412], [3.518, 3.262, 0.896], [6.591, 3.408, 1.017], [5.402, 4.618, 9.898], [7.462, 0.935, 5.932], [2.028, 4.956, 5.563], [1.886, 1.516, 10.708], [7.265, 6.136, 3.988], [5.08, 3.02, 3.453], [2.774, 5.229, 2.53], [10.628, 7.53, 0.648], [10.141, 9.784, 5.618], [2.718, 9.946, 5.467], [1.333, 4.029, 7.897], [8.957, 1.026, 8.241], [6.515, 0.934, 2.579], [3.758, 9.868, 10.885], [7.996, 9.796, 0.064], [3.759, 2.637, 9.145], [8.827, 4.179, 8.098], [10.779, 2.275, 1.878], [6.331, 2.495, 8.412], [2.69, 5.287, 9.644], [4.642, 4.297, 7.348], [2.493, 1.68, 6.303], [7.702, 6.68, 9.433], [10.962, 5.003, 3.05], [8.454, 2.361, 3.622], [6.686, 10.483, 8.657], [8.766, 1.594, 0.038]], "Si": [[5.107, 3.536, 8.684], [0.274, 9.614, 9.458], [6.518, 5.365, 5.283]], "Sn": [[6.546, 1.945, 4.41], [6.301, 7.447, 2.651], [5.102, 2.142, 1.57], [1.835, 3.309, 9.724]]}}, "structure_relaxed_by_dft": {"cubic_cell_side_angstrom": 11.069, "positions_angstrom": {"In": [[2.191, 10.976, 7.162], [3.623, 4.33, 4.199], [7.645, 10.341, 2.098], [3.863, 8.074, 5.46], [2.916, 5.382, 7.476], [10.928, 9.291, 1.754], [0.424, 6.048, 4.72], [8.825, 8.147, 4.976], [3.654, 0.722, 10.073], [9.635, 6.197, 2.072], [2.552, 7.242, 2.538], [2.962, 0.992, 4.295], [0.841, 9.387, 4.591], [10.256, 1.302, 3.796], [6.317, 7.716, 7.774], [1.03, 3.082, 6.084], [5.655, 10.977, 6.857], [3.395, 8.465, 9.281], [1.034, 6.507, 10.441], [5.985, 9.654, 10.527], [8.957, 6.22, 7.659], [9.922, 4.21, 9.818], [1.333, 3.632, 2.042], [8.495, 2.851, 1.633], [3.86, 9.834, 1.92], [8.46, 2.58, 6.828], [9.054, 10.258, 7.415], [6.949, 5.345, 11.062], [8.871, 7.94, 10.516], [3.874, 5.271, 0.36], [10.833, 1.209, 0.012], [7.391, 1.179, 9.644]], "O": [[10.249, 2.403, 5.639], [0.607, 10.773, 8.37], [2.763, 7.148, 0.437], [7.926, 7.074, 1.314], [1.906, 7.504, 4.607], [9.869, 6.469, 5.825], [0.827, 4.45, 0.133], [5.831, 9.188, 1.529], [4.911, 0.899, 5.185], [4.9, 5.757, 5.006], [8.217, 8.35, 7.044], [3.398, 7.382, 7.416], [2.062, 2.891, 3.886], [9.652, 10.726, 2.491], [10.383, 6.189, 9.292], [5.334, 7.916, 9.566], [5.49, 6.122, 1.334], [6.959, 6.056, 6.662], [0.21, 10.238, 10.953], [7.441, 8.842, 3.605], [1.339, 8.384, 9.352], [10.432, 7.86, 3.43], [6.917, 3.757, 5.419], [8.951, 4.67, 0.576], [5.583, 0.875, 10.949], [10.981, 2.532, 9.501], [4.374, 8.07, 3.34], [3.687, 0.752, 2.3], [9.874, 9.077, 9.046], [3.857, 10.569, 8.303], [5.534, 8.956, 6.287], [0.957, 0.295, 3.998], [1.842, 9.216, 2.426], [3.504, 3.27, 0.882], [6.589, 3.39, 0.977], [5.39, 4.595, 9.847], [7.447, 0.911, 5.914], [2.016, 4.948, 5.56], [1.886, 1.516, 10.731], [7.247, 6.126, 3.983], [5.082, 3.044, 3.426], [2.767, 5.237, 2.506], [10.625, 7.507, 0.654], [10.121, 9.75, 5.643], [2.724, 9.926, 5.469], [1.307, 4.041, 7.909], [8.954, 1.046, 8.226], [6.47, 0.915, 2.578], [3.748, 9.852, 10.888], [8.014, 9.767, 0.067], [3.738, 2.616, 9.117], [8.798, 4.171, 8.074], [10.758, 2.277, 1.873], [6.299, 2.449, 8.368], [2.694, 5.297, 9.624], [4.61, 4.253, 7.291], [2.471, 1.678, 6.3], [7.673, 6.652, 9.419], [10.947, 4.986, 3.037], [8.423, 2.332, 3.601], [6.715, 10.452, 8.629], [8.745, 1.532, 0.072]], "Si": [[5.085, 3.51, 8.637], [0.279, 9.614, 9.432], [6.491, 5.352, 5.271]], "Sn": [[6.525, 1.936, 4.394], [6.3, 7.438, 2.636], [5.088, 2.148, 1.554], [1.837, 3.303, 9.724]]}}, "run_times": ["r²SCAN response to a field in our DFT code, 4 runs (98 to 101 atoms): 26 to 30 s each on one H100."]}